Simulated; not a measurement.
{"formula": "CrSnF4", "space_group": "I4_1md", "property": "band gap", "method": {"name": "HSE06, without phonons or spin–orbit coupling, but for the values that name the coupling", "program": "dft", "known_error": "In our tests on 44 magnetic insulators of 3d metals, HSE06 missed the measured gap, mostly an edge of absorption, by 0.7 eV on average, and was usually too wide."}, "notes": ["The least direct gap is taken within one spin.", "Excitations within a partly filled d shell can absorb light far below this gap.", "That is with the moments along c, and is only an estimate, since a magnet's band edges may be other states in the two methods.", "Coordinates of k are in the reciprocal axes of the conventional cell.", "The remaining notes are on the crystal's structure and ground state.", "r²SCAN+U can choose the wrong magnetic order, or give one to a crystal that really has none."], "caution": "The crystal's structure or ground state is in some doubt; see the notes after the results.", "structure": {"cell": {"a": 7.194, "c": 7.246}, "sites": [["Cr", "4a", 0, 0, 0], ["Sn", "4a", 0, 0, 0.4953], ["F", "8b", 0, 0.2758, 0.0296], ["F", "8b", 0, 0.3216, 0.4916]], "relaxed_in": "r²SCAN+U (U = 1 eV on Cr)", "starting_structure": "a calculated one from the Alexandria database"}, "values": {"band_gap_eV": 3.47, "gap_type": "indirect", "valence_top_at": "zone-boundary point k = (0, 0, 1)", "conduction_bottom_at": "zone-boundary point k = (0.5, 0, 0.5)", "least_direct_gap_eV": 3.52, "least_direct_gap_at": "zone-boundary point k = (0.5, 0, 0.5)", "band_gap_with_spin_orbit_eV": 3.47, "sizes_of_the_largest_moments_within_atomic_spheres_μB": {"Cr": 3.17}}, "ground_state": {"method": "r²SCAN+U", "program": "dft", "energy_above_hull_meV_per_atom": 211, "band_gap_eV": 1.58, "band_gap_with_spin_orbit_eV": 1.58, "magnetic_order": "ferromagnetic"}, "notes_on_the_results": {"notes": ["Both edges belong to the majority spin.", "Spin–orbit coupling doesn't change the gap in r²SCAN+U on this structure, and so is taken not to change HSE06's.", "The remaining notes are on the crystal's structure and ground state.", "Another structure of this formula, one from Alexandria in space group C2/c, lies 129 meV per atom below the crystal."]}, "run_times": {"this_property": ["HSE06 single point with band energies (12 atoms, 32 k-points, bands at 2 k-points, spin-polarised): 24 s on 16 vCPUs (AMD EPYC)."]}}